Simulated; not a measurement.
{"formula": "CuAlTe2", "space_group": "I-42d", "property": "relaxed structure and ground state", "method": {"name": "r²SCAN+D4", "program": "dft", "in_general": "The crystal is relaxed with density functional theory in a plane-wave PAW code, using r²SCAN+D4, with spin. That is r²SCAN, a meta-GGA functional, with the D4 correction for dispersion forces. DFT starts from a learned potential's guess (PET-MAD or PET-OMat) where that lies near the starting structure, and from the starting structure too where the guess goes far. A few collinear magnetic orders are tried wherever a moment survives, and the relaxation keeps the starting symmetry unless such an order lowers it. All this is at 0 K, for perfectly ordered crystals, without zero-point energy, spin–orbit coupling or a Hubbard U. D4 adds an attraction between pairs of atoms, whose strength goes by their elements, their numbers of neighbours and their estimated charges, and a term for triples. For many elements the pairs' strength can change abruptly with the number of neighbours, which put steps of up to 40 meV per atom in the energies of their measured crystals as we scaled the cells. Such steps turned up with Be, Na, Mg, K, Ca, Cr, Mn, Fe, Co, Ni, Rb, Sr, Tc, Ru, Pd, In, Sn, Cs, Ba, Eu, Re, Os, Tl and Pb, though seldom with some of them. Smaller ones, of up to about 7 meV per atom, also turned up with some of the other elements, most often Mo and W.", "caveats": ["Spin–orbit coupling, which is left out, may narrow this gap. In our tests on 257 tellurides, pooled over methods from PBE and r²SCAN to hybrids and G₀W₀, it took 0.2 eV off the gap in the median, and up to 0.6."]}, "structure": {"cell": {"a": 6.017, "c": 11.957}, "sites": [["Cu", "4a", 0, 0, 0], ["Al", "4b", 0, 0, 0.5], ["Te", "8d", 0.2414, 0.25, 0.125]], "relaxed_in": "r²SCAN+D4", "starting_structure": "a calculated one from the Materials Project", "before_relaxation": {"space_group": "I-42d", "cell": {"a": 6.035, "c": 12.012}, "sites": [["Cu", "4a", 0, 0, 0], ["Al", "4b", 0, 0, 0.5], ["Te", "8d", 0.2416, 0.25, 0.125]]}}, "values": {"volume_Å3_per_atom": 27.06, "density_g_per_cm3": 5.3, "formation_energy_eV_per_atom": -0.401, "band_gap_eV": 1.73, "least_direct_gap_eV": 1.73, "magnetic_order": "none"}, "measured": ["Measured at an unlisted temperature: a = 5.976 Å and c = 11.804 Å (Hahn et al., Zeitschrift für anorganische und allgemeine Chemie 271, 153, 1953; COD 1542203). The relaxed volume is 2.7% larger. Only the cell is compared, since that entry's coordinates are uncertain."], "notes_on_the_results": {"notes": ["Relaxed CuAlTe₂: space group I-42d, 8 atoms in the primitive cell, 27.06 Å³ per atom, 5.30 g/cm³", "Neighbours: Cu has 4 Te at 2.57 Å [CuTe₄ tetrahedron]. Al has 4 Te at 2.63 Å [AlTe₄ tetrahedron]. Te has 2 Cu at 2.57 Å and 2 Al at 2.63 Å.", "Formation energy: −0.401 eV per atom, from fcc Cu (space group Fm-3m), fcc Al (space group Fm-3m) and trigonal Te (space group P3_121).", "Magnetism: no moments survive from a start with parallel spins.", "Band gap (r²SCAN+D4): 1.73 eV, direct, at Γ. Spin–orbit coupling, which is left out, may narrow this gap. In our tests on 257 tellurides, pooled over methods from PBE and r²SCAN to hybrids and G₀W₀, it took 0.2 eV off the gap in the median, and up to 0.6."]}, "run_times": {"this_calculation": ["r²SCAN+D4 single point, 2 runs (8 atoms): 9 s (75 k-points, spin-polarised) and 15 s (200 k-points) on 4 vCPUs (AMD EPYC).", "r²SCAN+D4 relaxation (8 atoms, 75 k-points, 5 steps): 13 s on 4 vCPUs (AMD EPYC).", "r²SCAN+D4 single point with band energies, 2 runs (8 atoms, 75 k-points): 9 s (bands at 27 k-points) and 13 s (bands at 49 k-points) on 4 vCPUs (AMD EPYC).", "Together these used 3.9 vCPU-minutes."]}}